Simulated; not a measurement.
{"formula": "Ca2Rh2O7", "space_group": "Fd-3m", "property": "orbital make-up of the electronic states", "method": {"name": "r²SCAN, with Löwdin's projections of the states", "program": "our DFT code", "known_error": "In our tests on 61 crystals, our DFT code and VASP agreed within 0.05 eV on a centre and 1 point on a share nine times in ten, but another choice of orbitals often changes a share by 10 to 60% of itself, and typically moves a centre by 0.1 eV, or by 0.3 for an early metal's d and 0.7 for a metal's p."}, "notes": ["Our DFT code projects the states on free atoms' orbitals, made orthogonal by Löwdin's method, and our own script averages over energy, so counts and shares are approximate.", "A shell's centre is the mean energy of the middle 80% of its filled states, over all its element's atoms, and its marks are the means around their 10% and 90% points. Its count includes its share of the bonds, so a formally empty shell has one too.", "What a shell has below the lowest energy that is counted, as in the 2s bands of N, O and F, is left out, so its count can be short.", "Energies are from the Fermi level, and states are counted down to −12 eV. A shell may have gaps between its marks, so its centre is a mean and needn't be a level. Weight in a distant band can pull a mark far out, and the centre too.", "Densities of states are of both spins, and are converged to about 5%, except beside narrow peaks and in dips. Those at the Fermi level are averaged over about 0.1 eV, so beside a steep edge they take in its tail.", "The rest of the states lies in shells that aren't named, such as most elements' outer s, or in no orbital, as between the atoms. Most metals' empty p shells aren't projected on, so their neighbours' counts and shares take in part of that weight.", "The empty d shell of Ca is projected on for the shares, and not for the counts.", "The d shell of Ca is wide enough to take in part of the neighbours' states, so its weight at the Fermi level can be too high.", "The remaining notes are on the crystal's structure and ground state.", "Without a U, r²SCAN can turn an insulating oxide or halide with moments into a metal.", "r²SCAN can give a metal moments that are too large, or that the real one lacks, and can choose the wrong order."], "caution": "The crystal's structure or ground state is in some doubt; see the notes after the results.", "structure": {"origin_choice": 2, "cell": {"a": 10.176}, "sites": [["Ca", "16c", 0, 0, 0], ["Rh", "16d", 0.5, 0.5, 0.5], ["O", "8a", 0.125, 0.125, 0.125], ["O", "48f", 0.4265, 0.125, 0.125]], "relaxed_in": "r²SCAN", "starting_structure": "a calculated one from the Alexandria database"}, "values": {"filled_shells": {"Rh 4d": {"electrons_per_atom": 6.7, "centre_eV": -3.94, "lower_mark_eV": -6.8, "upper_mark_eV": -0.5}, "O 2p": {"electrons_per_atom": 4.9, "centre_eV": -2.83, "lower_mark_eV": -6.2, "upper_mark_eV": -0.6}}, "states_at_the_fermi_level_per_eV_per_atom": 0.47, "mean_states_per_eV_per_atom_in_ranges_from_the_fermi_level": {"−1.5 to 0 eV": 0.87, "−0.3 to 0 eV": 0.7, "0 to 0.3 eV": 0.44, "0 to 1.5 eV": 0.24}, "shares_at_the_fermi_level_percent": {"O 2p": 60, "Rh 4d": 35, "Ca 3d": 2, "the rest": 3}, "states_at_the_fermi_level_per_eV_per_atom_of_its_element": {"Ca 3d": 0.055, "Rh 4d": 0.91, "O 2p": 0.44}}, "ground_state": {"method": "r²SCAN", "program": "our DFT code", "energy_above_hull_meV_per_atom": 52, "magnetic_order": "ferromagnetic"}, "notes_on_the_results": {"notes": ["Within 1.5 eV of the Fermi level the density of states, per eV and atom and averaged over about 0.1 eV, is highest (1.12) at −0.30 eV. It stays above half of that from −2.68 to −0.12 eV, which reaches beyond those 1.5 eV. Within 1.5 eV of the Fermi level it is lowest (0.000) at the upper end of that range.", "The remaining notes are on the crystal's structure and ground state.", "The Rh ions lie on a symmetry axis and, by a rough count from the net moment, may have their d level partly filled. Uniform strains that split it led to no clearly lower state, but no run started from a Jahn–Teller distortion that alternates from ion to ion. So r²SCAN could have missed a gap that needs such a distortion, or an order of the orbitals or charges.", "The ground state leaves out spin–orbit coupling, which is strong on Rh, and can change or remove the moments, and with them the order and any gap."]}, "run_times": {"this_property": ["Our DFT code, r²SCAN single point with density of states, 2 runs (22 atoms, 6×6×6 k-mesh, 11×11×11 k-mesh for the density of states, spin-polarised): 30 s to 1.7 min each on 16 vCPUs.", "Of these, the runs added for the analysis of the shells (methods run: r²SCAN) used 8.0 vCPU-minutes.", "Of these, the runs added for the analysis of the Fermi level (methods run: r²SCAN) used 27 vCPU-minutes.", "A calculation may also rest on runs that weren't added for it."]}}